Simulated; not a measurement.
{"material": "amorphous SiO₂/largely crystalline HfO₂ with an oxide layer of 50% In and 50% Zr", "family": "dipole layers between amorphous silica and largely crystalline hafnia", "design": {"dopant": "Zr", "codopant": "In", "share": 50}, "added_cations_1e14_per_cm2": {"In": 3.63, "Zr": 3.63}, "method": "Learned potentials made this structure. NEP89 quenched the two films, and PET-MAD relaxed them, and then, with every mass set to 25 u, melted the middle of the stack at 5000 K, held it at 3200 K for 4.5 ps, cooled it to 1400 K in 9 ps and then to 100 K, and relaxed it. r²SCAN at 500 eV (PAW, Γ point, dipole correction) then relaxed it for up to 12 steps, towards 0.12 eV/Å. Atoms tagged 0 stayed where the potentials put them, and those tagged 2 moved as one body. The undoped stacks' and crystalline oxides' values were calculated beforehand in the DFT code, with the same PAW files. A threshold shift is the vacuum step of a blank, which is the same stack with a layer of HfO₂, less this stack's.", "check_against_measurements": "This method missed its check: for six elements, differences between mean shifts were 0.32 V off, where 0.25 was allowed and predicting no change gives 0.44. That supports a large change's direction, and not its size. The other quantities are unchecked. No measured shift was compared for In. No measured shift was compared for Zr.", "limits": "There is no silicon channel, gate metal or fixed charge, and the layer was put at the interface by hand. The potentials have no explicit long-range electrostatics. PET-MAD's energies favour large dipoles more than r²SCAN's do, so it probably exaggerates differences between layers. The slab's free faces can set its gap. The melt's height is fixed by an assumed volume for each oxide, which the added thickness mostly repeats.", "note": "This is one small glass. Its step scatters from glass to glass by 0.6 to 1.2 V, depending on the layer, so only the mean of many is a prediction. A state's shares are as the DFT code divides it among the atoms, and another division would give other shares.", "zero_of_the_shifts": "The blank only adds HfO₂ to HfO₂, which should shift nothing, yet its vacuum step lies 0.26 ± 0.05 V from that of the stack with no layer, for an unknown cause. So the zero of these shifts is unsure by about that much, and those from the blank were mostly more negative than the measured ones. This layer's mean shift is negative from the blank and positive from the stack with no layer, so the calculation doesn't show which way it moves a threshold.", "threshold_shift_of_all_cells_V": {"mean": -0.121, "standard_error": 0.066, "cells": 128, "mean_from_the_stack_with_no_layer": 0.144}, "r2SCAN": {"vacuum_step_hafnia_less_silica_eV": -0.564, "slab_gap_eV": 0.932, "highest_filled_state_shares": {"O": 0.94, "Si": 0.0, "Hf": 0.06, "Zr": 0.0, "In": 0.0}, "lowest_empty_state_shares": {"O": 0.43, "Si": 0.02, "Hf": 0.01, "Zr": 0.01, "In": 0.54}, "threshold_shift_V": -1.439, "largest_force_left_eV_per_angstrom": 0.089, "dopants": {"In": {"effective_coordination_number": 4.59, "oxygen_bond_angstrom": 2.103, "share_of_its_oxygens_on_Si": 0.27, "share_of_its_oxygens_on_Hf": 0.6}, "Zr": {"effective_coordination_number": 5.09, "oxygen_bond_angstrom": 2.052, "share_of_its_oxygens_on_Si": 0.53, "share_of_its_oxygens_on_Hf": 0.37}}, "Si_O_Si_bridges": 40, "oxygens_on_one_Si": 15, "O_O_bonds": 0}, "structure_from_the_learned_potentials": {"cell_angstrom": [10.5, 10.5, 30.0], "elements": "O O Si O Si Si Si O O O O Si O O O O O O O Si O Si O Si O Si Si O O Si O Si O O O O O Si O O Si O Si Si O O Si O O O O Si Si O O O Si O Si O O O O O O O O Si O Si Si O Hf O O Hf O Hf O O Hf O Hf O O O O O Hf Hf O O Hf O O O O Hf O O Hf O O O O O O O Hf Hf O O O O Hf O Hf O Hf Hf O O Hf Hf Hf O O Hf O O Hf O Hf O O O O Hf O Hf O O O O O O O O Zr O O In Zr O O In O O In In Zr O O O O Zr", "tags": "0111000110110110100101010110110110111100010001011111101100011000100111012211111112222121122112112121121111221221212222211222112122222111221121211111111111111111111111", "positions_angstrom": [[1.367, 3.552, 9.355], [0.273, 5.527, 11.122], [6.792, 4.989, 9.86], [4.452, 6.417, 12.809], [2.68, 0.043, 7.56], [1.785, 3.06, 7.858], [7.221, 2.867, 6.243], [5.546, 6.395, 17.137], [8.989, 8.996, 11.157], [1.906, 1.447, 7.791], [5.998, 2.074, 15.402], [5.041, 6.28, 15.601], [5.672, 4.278, 8.946], [10.13, 0.737, 18.898], [3.684, 8.022, 10.986], [3.459, 10.0, 8.906], [3.325, 10.007, 16.006], [0.466, 3.497, 6.933], [2.461, 7.602, 8.885], [1.204, 3.665, 13.608], [6.526, 1.433, 5.842], [0.493, 10.135, 13.751], [8.234, 2.994, 7.596], [7.529, 9.686, 10.949], [9.153, 5.465, 6.866], [3.242, 3.77, 15.484], [7.689, 3.987, 12.393], [6.089, 9.77, 7.076], [7.604, 0.658, 11.681], [2.46, 0.842, 15.6], [8.081, 5.749, 9.184], [10.398, 9.786, 11.012], [1.29, 3.334, 12.006], [5.876, 3.805, 6.456], [8.849, 2.852, 12.612], [0.826, 9.472, 12.306], [6.208, 6.882, 14.669], [1.468, 4.403, 10.761], [10.291, 7.312, 8.179], [7.688, 7.738, 7.654], [4.943, 3.433, 7.767], [6.49, 3.704, 13.478], [8.811, 6.591, 7.986], [9.366, 3.856, 6.713], [3.839, 0.305, 6.412], [6.52, 8.75, 11.797], [5.399, 0.698, 6.808], [2.858, 5.285, 10.864], [0.398, 5.1, 13.741], [4.806, 4.547, 15.388], [1.879, 6.956, 12.581], [0.387, 6.311, 12.578], [3.246, 6.629, 11.767], [5.242, 8.067, 8.866], [6.056, 6.112, 10.728], [0.579, 2.772, 14.763], [3.756, 8.474, 9.437], [8.5, 3.417, 5.324], [6.584, 8.789, 8.243], [3.386, 2.166, 15.663], [9.927, 7.246, 13.452], [1.533, 9.385, 7.263], [3.312, 3.668, 7.556], [7.314, 9.8, 9.292], [7.319, 4.323, 16.054], [0.505, 9.265, 9.656], [5.182, 1.82, 7.999], [9.021, 1.295, 12.212], [7.275, 3.786, 10.845], [6.315, 3.593, 15.08], [1.046, 8.33, 8.442], [10.084, 0.898, 11.021], [8.448, 9.603, 23.142], [4.95, 0.538, 24.669], [5.072, 4.191, 20.989], [7.049, 7.96, 17.329], [1.779, 9.406, 21.027], [4.92, 5.435, 19.165], [1.092, 9.17, 18.011], [4.93, 9.4, 21.075], [10.196, 2.864, 20.216], [10.196, 5.471, 22.86], [1.444, 4.352, 23.146], [3.198, 0.215, 22.857], [3.197, 5.462, 22.851], [1.842, 0.49, 14.124], [10.198, 0.22, 22.849], [2.451, 4.498, 16.628], [1.583, 5.314, 18.355], [6.698, 6.938, 24.242], [1.446, 0.537, 24.67], [1.105, 6.772, 16.721], [4.976, 0.053, 19.462], [1.444, 2.979, 24.62], [4.966, 6.85, 20.563], [1.448, 1.867, 20.71], [4.943, 2.98, 24.624], [8.217, 4.969, 17.816], [3.196, 2.936, 22.664], [6.476, 9.084, 19.0], [6.812, 2.979, 20.468], [8.445, 5.79, 24.676], [3.588, 9.143, 18.876], [0.943, 4.41, 20.959], [1.44, 6.847, 20.167], [1.246, 1.045, 16.672], [10.197, 8.194, 22.663], [6.697, 8.192, 22.659], [6.841, 7.813, 20.636], [10.198, 6.941, 24.248], [4.948, 5.789, 24.665], [3.277, 6.603, 18.5], [10.198, 2.944, 22.662], [8.601, 4.193, 20.977], [3.198, 6.935, 24.239], [3.198, 8.188, 22.655], [10.199, 1.687, 24.244], [6.699, 0.219, 22.852], [6.698, 1.685, 24.247], [3.334, 2.701, 20.506], [8.41, 1.689, 20.659], [8.449, 0.537, 24.67], [1.447, 9.602, 23.141], [3.198, 1.685, 24.248], [10.168, 6.121, 20.793], [3.265, 4.245, 19.232], [8.447, 8.232, 24.616], [3.109, 7.955, 20.478], [4.947, 8.23, 24.613], [8.45, 2.979, 24.618], [4.947, 4.347, 23.145], [6.698, 5.467, 22.854], [8.448, 4.354, 23.148], [3.376, 1.254, 19.03], [8.212, 9.421, 20.98], [9.977, 5.641, 18.862], [1.45, 8.231, 24.614], [4.949, 9.601, 23.141], [5.17, 1.685, 20.711], [8.295, 0.094, 19.449], [1.45, 5.79, 24.671], [8.53, 9.409, 17.668], [6.692, 2.94, 22.667], [8.413, 6.822, 21.183], [6.475, 4.127, 18.799], [9.066, 1.212, 16.335], [3.774, 7.298, 15.469], [9.625, 0.515, 13.52], [10.16, 6.453, 15.417], [0.203, 9.195, 15.067], [8.538, 6.905, 16.512], [7.05, 0.855, 16.559], [10.253, 10.029, 16.864], [7.991, 5.55, 12.641], [2.752, 4.026, 13.976], [4.751, 9.134, 14.634], [6.227, 9.466, 16.131], [6.658, 1.116, 18.637], [1.61, 0.168, 19.424], [2.718, 8.166, 17.134], [6.407, 6.862, 12.505], [9.88, 4.684, 16.36], [7.235, 6.62, 18.889], [0.884, 3.338, 18.465], [8.908, 3.168, 18.356], [10.374, 2.768, 16.78]]}, "structure_after_r2SCAN": {"cell_angstrom": [10.5, 10.5, 30.0], "elements": "O O Si O Si Si Si O O O O Si O O O O O O O Si O Si O Si O Si Si O O Si O Si O O O O O Si O O Si O Si Si O O Si O O O O Si Si O O O Si O Si O O O O O O O O Si O Si Si O Hf O O Hf O Hf O O Hf O Hf O O O O O Hf Hf O O Hf O O O O Hf O O Hf O O O O O O O Hf Hf O O O O Hf O Hf O Hf Hf O O Hf Hf Hf O O Hf O O Hf O Hf O O O O Hf O Hf O O O O O O O O Zr O O In Zr O O In O O In In Zr O O O O Zr", "tags": "0111000110110110100101010110110110111100010001011111101100011000100111012211111112222121122112112121121111221221212222211222112122222111221121211111111111111111111111", "positions_angstrom": [[1.367, 3.552, 9.355], [0.364, 5.537, 11.104], [6.81, 4.964, 9.843], [4.558, 6.504, 12.795], [2.68, 0.043, 7.56], [1.785, 3.06, 7.858], [7.221, 2.867, 6.243], [5.811, 6.369, 17.088], [8.984, 9.005, 11.164], [1.906, 1.447, 7.791], [6.262, 2.048, 15.398], [5.24, 6.204, 15.601], [5.672, 4.278, 8.946], [10.406, 0.687, 18.801], [3.707, 8.057, 10.987], [3.459, 10.0, 8.906], [3.56, 9.949, 15.74], [0.466, 3.497, 6.933], [2.461, 7.602, 8.885], [1.399, 3.671, 13.559], [6.526, 1.433, 5.842], [0.62, 10.147, 13.683], [8.234, 2.994, 7.596], [7.539, 9.724, 10.953], [9.153, 5.465, 6.866], [3.43, 3.734, 15.388], [7.792, 3.979, 12.341], [6.089, 9.77, 7.076], [7.657, 0.687, 11.695], [2.684, 0.813, 15.408], [8.081, 5.749, 9.184], [10.404, 9.78, 11.001], [1.443, 3.332, 11.963], [5.876, 3.805, 6.456], [8.969, 2.871, 12.559], [0.872, 9.442, 12.247], [6.302, 6.982, 14.607], [1.555, 4.42, 10.738], [10.291, 7.312, 8.179], [7.688, 7.738, 7.654], [4.943, 3.433, 7.767], [6.623, 3.704, 13.451], [8.811, 6.591, 7.986], [9.366, 3.856, 6.713], [3.839, 0.305, 6.412], [6.527, 8.803, 11.841], [5.399, 0.698, 6.808], [2.948, 5.309, 10.84], [0.536, 5.066, 13.697], [5.011, 4.512, 15.348], [1.973, 6.949, 12.594], [0.482, 6.301, 12.568], [3.327, 6.644, 11.759], [5.242, 8.067, 8.866], [6.072, 6.1, 10.7], [0.849, 2.739, 14.707], [3.756, 8.474, 9.437], [8.5, 3.417, 5.324], [6.584, 8.789, 8.243], [3.634, 2.125, 15.419], [10.019, 7.21, 13.452], [1.533, 9.385, 7.263], [3.312, 3.668, 7.556], [7.314, 9.8, 9.292], [7.523, 4.37, 15.983], [0.505, 9.265, 9.656], [5.182, 1.82, 7.999], [9.102, 1.307, 12.187], [7.317, 3.765, 10.814], [6.535, 3.568, 15.061], [1.046, 8.33, 8.442], [10.116, 0.892, 10.97], [8.736, 9.51, 23.071], [5.238, 0.446, 24.598], [5.341, 4.107, 20.915], [7.33, 7.928, 17.306], [2.072, 9.332, 20.946], [5.175, 5.342, 19.137], [1.335, 9.12, 17.965], [5.194, 9.327, 20.986], [10.475, 2.801, 20.19], [10.483, 5.378, 22.79], [1.731, 4.259, 23.075], [3.486, 0.122, 22.786], [3.484, 5.37, 22.78], [2.0, 0.482, 13.961], [10.486, 0.127, 22.778], [2.646, 4.367, 16.587], [1.84, 5.22, 18.394], [6.985, 6.846, 24.172], [1.733, 0.444, 24.599], [1.338, 6.694, 16.704], [5.258, -0.002, 19.39], [1.731, 2.886, 24.549], [5.254, 6.779, 20.49], [1.725, 1.806, 20.661], [5.23, 2.888, 24.553], [8.5, 4.918, 17.795], [3.483, 2.844, 22.593], [6.758, 9.046, 18.938], [7.101, 2.919, 20.42], [8.732, 5.698, 24.605], [3.892, 9.057, 18.763], [1.213, 4.369, 20.862], [1.743, 6.785, 20.102], [1.56, 0.985, 16.567], [10.484, 8.101, 22.592], [6.984, 8.099, 22.588], [7.123, 7.751, 20.58], [10.485, 6.848, 24.177], [5.235, 5.696, 24.594], [3.554, 6.492, 18.426], [10.486, 2.851, 22.591], [8.867, 4.115, 20.912], [3.486, 6.843, 24.168], [3.485, 8.095, 22.584], [10.486, 1.594, 24.173], [6.986, 0.127, 22.781], [6.986, 1.592, 24.176], [3.627, 2.609, 20.46], [8.687, 1.619, 20.591], [8.736, 0.444, 24.599], [1.735, 9.509, 23.07], [3.485, 1.593, 24.177], [10.456, 6.104, 20.778], [3.534, 4.145, 19.184], [8.734, 8.14, 24.545], [3.413, 7.898, 20.428], [5.234, 8.137, 24.542], [8.737, 2.886, 24.547], [5.234, 4.255, 23.074], [6.986, 5.374, 22.783], [8.735, 4.261, 23.077], [3.647, 1.177, 18.968], [8.513, 9.343, 20.895], [10.247, 5.582, 18.835], [1.737, 8.138, 24.543], [5.236, 9.509, 23.07], [5.461, 1.605, 20.642], [8.58, 0.044, 19.398], [1.737, 5.697, 24.6], [8.77, 9.411, 17.554], [6.98, 2.848, 22.596], [8.675, 6.741, 21.107], [6.76, 4.093, 18.75], [9.377, 1.193, 16.244], [3.943, 7.194, 15.472], [9.742, 0.528, 13.477], [10.39, 6.394, 15.408], [0.406, 9.205, 14.998], [8.782, 6.871, 16.461], [7.38, 0.849, 16.528], [10.527, 10.004, 16.816], [8.091, 5.549, 12.546], [2.937, 4.111, 13.904], [5.028, 8.894, 14.765], [6.526, 9.456, 16.021], [6.938, 1.071, 18.57], [1.877, 0.117, 19.379], [2.91, 8.068, 17.141], [6.533, 6.853, 12.424], [10.097, 4.617, 16.299], [7.538, 6.592, 18.814], [1.144, 3.259, 18.436], [9.168, 3.099, 18.273], [10.67, 2.735, 16.744]]}, "run_times": ["melt and quench of 2 cells with the learned potential PET-MAD, 64 runs (166 atoms): 2,356 to 4,833 s each on 4 vCPUs (AMD EPYC, Intel Xeon).", "r²SCAN relaxation, 128 runs (166 atoms): 92 to 1,070 s each on 16 vCPUs (AMD EPYC, Intel Xeon).", "HSE06 single point, 4 runs (166 atoms): 469 to 972 s each on 16 vCPUs (AMD EPYC, Intel Xeon)."]}